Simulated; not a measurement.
{"formula": "Na2MnTiF8", "space_group": "Cmmm", "property": "band gap", "method": {"name": "HSE06, without phonons or spin–orbit coupling", "program": "dft", "known_error": "In our tests on 44 magnetic insulators of 3d metals, HSE06 missed the measured gap, mostly an edge of absorption, by 0.7 eV on average, and was usually too wide."}, "notes": ["The least direct gap is taken within one spin.", "HSE06's band edges were sought on its k-mesh, at points where the ground state's bands lie at or near their edges, and where its own levels pointed to a narrower gap. So a place that symmetry doesn't fix is usually taken from those bands, and is only rough.", "Excitations within a partly filled d shell can absorb light far below this gap.", "Coordinates of k are in the reciprocal axes of the conventional cell.", "The remaining notes are on the crystal's structure and ground state.", "r²SCAN+U can choose the wrong magnetic order, or give one to a crystal that really has none."], "caution": "The crystal's structure or ground state is in some doubt; see the notes after the results.", "structure": {"cell": {"a": 6.836, "b": 7.137, "c": 6.644}, "sites": [["Na", "4k", 0, 0, 0.2464], ["Mn", "2b", 0.5, 0, 0], ["Ti", "2c", 0.5, 0, 0.5], ["F", "4g", 0.2164, 0, 0], ["F", "4h", 0.2277, 0, 0.5], ["F", "8n", 0, 0.3216, 0.2896]], "relaxed_in": "r²SCAN+U (U = 1.7 eV on Mn and 1.4 eV on Ti)", "starting_structure": "a calculated one from the Alexandria database"}, "values": {"band_gap_eV": 2.87, "gap_type": "indirect, but nearly direct", "valence_top_at": "zone-boundary point k = (0.5, 0.5, 0.5)", "conduction_bottom_at": "zone-boundary point k = (0, 0, 0.5)", "least_direct_gap_eV": 2.88, "least_direct_gap_at": "near k = (0.45, 0, 0.5)", "sizes_of_the_largest_moments_within_atomic_spheres_μB": {"Mn": 4.05}}, "ground_state": {"method": "r²SCAN+U", "program": "dft", "energy_above_hull_meV_per_atom": 54, "band_gap_eV": 1.73, "magnetic_order": "ferromagnetic", "kind_of_order_is_decided_in_this_method": false}, "notes_on_the_results": {"notes": ["Both edges belong to the majority spin.", "The remaining notes are on the crystal's structure and ground state.", "The magnetic order is undecided, since the lowest states are too close to rank with confidence.", "The gap depends on the order: in r²SCAN+U and on the same k-points, another state, with opposed spins and no net moment, has a gap that is 0.18 eV wider."]}, "run_times": {"this_property": ["HSE06 single point with band energies (12 atoms, 54 k-points, bands at 7 k-points, spin-polarised): 15 s on 16 vCPUs (AMD EPYC)."]}}